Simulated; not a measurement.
{"film": "amorphous In–Ga–Zn oxide (In:Ga:Zn = 4:1:1)", "defect": "an oxygen vacancy", "series": "Oxygen vacancies in amorphous In–Ga–Zn oxide (In:Ga:Zn = 4:1:1), from site to site", "method": "Plane-wave PAW DFT in our DFT code, at the one k-point (¼, ¼, ¼) and at the film's own fixed lattice. r²SCAN found the structures, with the middle of a smooth cutoff at 330 eV in the searches and then at 540 eV. HSE06, DD-PBE0 and HISS are single points at those structures, at 510 eV. DD-PBE0 has 1/ε∞ = 0.257 of exact exchange, by the film's calculated ε∞, and HISS is a double range-separated hybrid. An even number of electrons was relaxed without spin, and then tested for a lower magnetic state in r²SCAN, but in the hybrids only at saddles with a narrow gap. \"HSE06, relaxed\" is no single point, but has each structure converged again in HSE06. At each charge DFT relaxed starting structures about the site, and for a full shell that stayed there a learned potential proposed more. The lowest form at the site was taken, which needn't be the lowest in the cell. Where hops were searched, it then settled, step by step, into any lower minimum that it reaches with its electrons kept, either over less than 0.2 eV or, if that minimum is no hop away, by a way no higher than its lowest hop. Values are for the settled form unless they say otherwise. A vacancy lies at that O site of the perfect film which is left over when all O are matched to those by the least movement, so it can move while trapped electrons stay on some of the same metals. An ionised one often settles at another site, and its main level then includes that move. Annealing, which wasn't done, would let an ionised one find lower sites and the glass close up further about it, and so raise its levels. A formation energy has the Fermi level at the conduction edge, counts O from ½O₂ and H from ½H₂ at rest, and has Kumagai and Oba's correction for a charge's images. A level (q/q′) is the Fermi level at which those charges tie. Levels are counted from the same method's conduction edge in the perfect cell, with its atoms at rest, so a negative one is in the gap and a positive one in the band. That edge is at Γ, from a 2×2×2 mesh. Electrons that spread over more than a quarter of the atoms are the band's, and give no value. Atoms' shares and charges, lengths and harmonic wavenumbers are r²SCAN's. A free energy adds the ideal gas and three modes for each atom that comes or goes, and no other change in the film's vibrations or edges. To see whether the glass itself had relaxed, each full shell's form was undone, with any missing O put back in the best of up to 25 holes. A form one hop away wasn't, and may include such a gain. It's the end of one of the lowest few hops, and others may end lower. In, Ga and Zn count as bonded to O within 2.65, 2.35 and 2.5 Å, and to H within 2.45, 2.2 and 2.25. A bond to O is broken or made if it passes that by 0.15 Å on both sides. Coordinates are in Å from the O, the vacant site, the H or the middle of two H.", "film's_making": "The film is modelled by 7 cubic, periodic and stoichiometric cells of 174 atoms, with no surface and no hydrogen of their own. A learned potential cooled each from a melt, at 10 K/ps from 1,900 to 700 K, at no pressure. 1 more of this film's cells was dropped for beginning to crystallise. r²SCAN relaxed the cells to zero pressure, though a cube keeps a shear stress of about 1 GPa, and aged them: it put a vacancy (neutral, and +2) or a proton at each O, or a hydride beside each metal atom, relaxed, undid that and relaxed again, and kept any form that was over 0.04 eV lower with no O–O or metal–metal bond. A wider search can still find lower ones. A sputtered or ALD film isn't made so, and its structure may differ.", "known_errors": "At 34 sites r²SCAN's search was repeated with twice the effort and another seed. Of their 60 forms, 49 kept their energy within 0.05 eV. Seven came out lower, by up to 0.4 eV (about 30% of r²SCAN's gap), and four higher, by up to 0.75. Forms in five compositions were relaxed again in cells eight times as large, in r²SCAN at the lower cutoff and with no new search. Some bare vacancies then gave their electrons to the band, and fell by 0.4 to 1.5 eV (30% of r²SCAN's gap or more), so the small cell can hold forms that a film wouldn't. They were all three neutral ones whose filled level lay within 0.3 eV of the conduction edge, three of 13 from there to 0.7, and seven of nine at +1 within 0.6, but none of 13 deeper forms. With electrons kept at the defect, 39 levels moved by 0.05 eV (root mean square; 4% of that gap), and 81 formation energies by 0.06, but 20 others, in which more than five atoms move over 0.5 Å, by 0.18 (15%). At the same structures, 16 r²SCAN levels differed in VASP by 0.04 eV, and 40 formation energies by 0.07 (root mean squares; 3 and 5% of the gap). From each method's conduction edge, 29 levels lay on average 0.57 eV higher in r²SCAN than in the RPA with G₀W₀'s edge, and 0.40 higher in HSE06 (19 and 14% of G₀W₀'s gap). DD-PBE0's and HISS's differed from the RPA's by 2 and 5% of it (root mean squares), though their gaps are 17% wider. Where the ionised vacancy barely stays at its site, how far it settles depends on the search. ", "lab_check": "We found no measured thermodynamic level or formation energy of this defect in an amorphous film, so those and their trends with composition are unchecked. In crystalline ZnO, each method makes the vacancy deep, with no stable +1 charge, as is observed. Its filled level's depth there was 32% (1.0 eV) less than its absorption peak's energy in HSE06, which misses our bar of 0.8 eV, and 9 to 11% less in DD-PBE0 and HISS. With no bar set, 53 neutral vacancies' filled levels in amorphous InGaZnO₄ were compared with the mean optical depths of states in two sorts of transistor, which were put down to vacancies only by comparison with DFT. On average HSE06's were 17 and 31% too shallow, DD-PBE0's 36 and 13% too deep, and HISS's within 15%. HSE06's gap of amorphous InGaZnO₄ is 21% under measured ones, and DD-PBE0's and HISS's are 8 to 9% over.", "cell": {"atoms": "In48 Ga12 Zn12 O102", "side_Å": 13.17, "film's_density_g/cm³": 6.37}, "site": "cell 6, site 143 (In3Zn2), an O that was chosen at random, apart from its cell's others", "that_O_in_the_perfect_film": {"its_metals_(and_how_many_O_each_has)": "In at 2.18 Å (6 O), Zn at 2.18 Å (5 O), In at 2.23 Å (6 O), In at 2.25 Å (6 O), Zn at 2.34 Å (5 O)", "Bader_charge_e": -1.32, "electron's_potential_energy_over_the_mean_at_O_eV": 0.11, "atoms_within_3.5_Å_xyz": "O 0.00 0.00 0.00; In -1.52 0.93 -1.26; Zn 1.86 -0.13 -1.13; In 0.89 -1.35 1.54; In 0.49 1.92 1.05; Zn -0.65 -2.00 -1.03; O 1.32 0.56 2.42; O 2.05 1.97 -0.47; O 0.88 -1.62 -2.21; O -0.83 2.85 -0.45; O -0.18 -2.93 0.62; O -1.99 -0.94 -2.04; O 2.69 -1.42 0.22; O 0.04 1.21 -2.89; O -3.16 1.32 0.03; O -0.82 -1.25 3.09; O -1.11 2.09 2.53"}, "cell's_gap_eV": {"r²SCAN": 1.11, "HSE06": 2.15, "DD-PBE0": 2.91, "HISS": 3.1, "HSE06, relaxed": 2.23}, "calculated_static_permittivity_in_the_correction": 14.0, "charges": [{"charge": "+2", "starting_structures": "28, of which 1 went to another place or bonding", "film's_change": {"furthest_move": "O by 1.06 Å", "move_over_0.5_Å": "6 O, 1 Zn and 2 In", "bonds_broken": "4 In–O, 1 Ga–O and 1 Zn–O", "bonds_made": "4 In–O and 1 Zn–O"}, "atoms_within_3.5_Å_xyz": "In 0.40 1.94 1.15; Zn 2.17 -0.16 -1.15; Zn -0.63 -2.13 -1.17; In 1.07 -1.60 1.61; In -1.77 1.04 -1.52; O 1.86 1.72 -0.41; O 1.27 0.38 2.22; O 0.88 -1.38 -2.14; O -0.85 2.64 -0.45; O -1.94 -0.95 -1.99; O -0.15 -2.89 0.52; O 2.71 -1.52 0.19; O -0.05 1.25 -2.94; O -0.88 -1.32 2.89; O -1.18 1.95 2.55", "formation_energy_eV": {"r²SCAN": 3.29, "HSE06": 3.28, "DD-PBE0": 3.95, "HISS": 4.21, "HSE06, relaxed": 3.41}, "of_which_the_images'_correction_in_r²SCAN_eV": 0.35, "a_lower_form_one_hop_away": {"hop": "the vacancy moves", "barrier_in_r²SCAN_eV": 0.45, "formation_energy_eV": {"r²SCAN": 2.33, "HSE06": 2.45, "DD-PBE0": 3.13, "HISS": 3.42, "HSE06, relaxed": 2.61}}}, {"charge": "+1", "starting_structures": "6, of which 4 gave electrons to the conduction band", "trapped_electrons": {"of_the_highest_filled_level": "In with 4 O has 26% (and gains 0.48 e)"}, "film's_change": {"furthest_move": "In by 2.42 Å", "move_over_0.5_Å": "1 In and 1 O", "bonds_broken": "4 In–O", "bonds_made": "2 In–O"}, "trapped_electrons'_Kohn–Sham_level_eV": {"r²SCAN": -0.38, "HSE06": -0.81, "DD-PBE0": -1.5, "HISS": -1.3, "HSE06, relaxed": -0.96}, "formation_energy_eV": {"r²SCAN": 4.09, "HSE06": 4.07, "DD-PBE0": 4.44, "HISS": 4.9, "HSE06, relaxed": 4.13}, "of_which_the_images'_correction_in_r²SCAN_eV": 0.11}, {"charge": "0", "starting_structures": "79, of which 53 gave electrons to the conduction band and 7 went to another place or bonding", "trapped_electrons": {"of_the_highest_filled_level": "In with 3 O has 28% (and gains 0.96 e), In with 5 O has 4% (and gains 0.13 e)", "closest_of_those_metals": "In–In at 2.92 Å, against 3.22 in the perfect film"}, "film's_change": {"furthest_move": "In by 0.87 Å", "move_over_0.5_Å": "1 In", "bonds_broken": "2 In–O"}, "atoms_within_3.5_Å_xyz": "In -1.34 0.51 -0.52; In 0.91 -1.43 1.57; In 0.51 2.04 1.13; Zn 2.08 -0.11 -1.18; Zn -0.64 -2.13 -1.15; O 1.95 1.82 -0.47; O 1.27 0.52 2.34; O 0.90 -1.47 -2.15; O -2.00 -0.91 -1.98; O -0.20 -2.91 0.58; O 2.64 -1.41 0.22; O -0.82 2.86 -0.39; O 0.12 1.25 -3.01; O -0.82 -1.27 3.09; O -3.18 1.34 0.05", "trapped_electrons'_Kohn–Sham_level_eV": {"r²SCAN": -0.65, "HSE06": -1.2, "DD-PBE0": -1.89, "HISS": -1.72, "HSE06, relaxed": -1.35}, "formation_energy_eV": {"r²SCAN": 4.08, "HSE06": 3.79, "DD-PBE0": 3.83, "HISS": 4.21, "HSE06, relaxed": 3.79}}], "level_(+2/0)_from_the_conduction_edge_eV": {"r²SCAN": 0.4, "HSE06": 0.26, "DD-PBE0": -0.06, "HISS": 0.0, "HSE06, relaxed": 0.19}, "that_level_with_the_lower_forms_one_hop_away_eV": {"r²SCAN": 0.87, "HSE06": 0.67, "DD-PBE0": 0.35, "HISS": 0.4, "HSE06, relaxed": 0.59}, "stable_charge_at_the_conduction_edge,_before_any_hop": {"r²SCAN": "+2", "HSE06": "+2", "DD-PBE0": "0", "HISS": "+2", "HSE06, relaxed": "+2"}, "those_methods_agree_on_it": false, "levels_with_every_charge_at_the_chosen_site_eV": {"(+2/+1)": {"r²SCAN": 0.8, "HSE06": 0.8, "DD-PBE0": 0.49, "HISS": 0.69, "HSE06, relaxed": 0.72}, "(+1/0)": {"r²SCAN": -0.01, "HSE06": -0.28, "DD-PBE0": -0.61, "HISS": -0.69, "HSE06, relaxed": -0.35}}, "correlation_energy_U_there,_the_second_electron's_level_less_the_first's_eV": {"r²SCAN": -0.81, "HSE06": -1.07, "DD-PBE0": -1.1, "HISS": -1.38, "HSE06, relaxed": -1.07}, "notes": ["At charge +2, the film doesn't go back once the defect is undone, but in r²SCAN stays 0.14 eV over where it began.", "At charge +1, in r²SCAN, the highest filled level lies over the conduction edge or within 0.6 eV of it, so in a larger cell the band may take its electrons.", "At charge 0, r²SCAN's search found a way under 0.2 eV high on which it gives electrons to the conduction band.", "At charge 0, the first starts gave no form, so further ones moved metals or an O by 1 to 3 Å, and how fast this one arises is unknown.", "At charge 0, a start in which the vacancy went to another site lay 0.5 eV lower in the search.", "In DD-PBE0, the other charge is the stable one after that hop."], "note_on_the_runs": "A run of rough relaxations has up to four, with the time of all and the steps of the longest.", "run_times": ["rough r²SCAN relaxations of a search, in our DFT code, 25 runs (173 to 174 atoms): 61 to 719 s each on 8 vCPUs (AMD EPYC).", "relaxations with a learned potential, and not DFT, 2 runs (173 atoms): 3 to 9 s each on one shared H100.", "rough r²SCAN relaxations of a search, in our DFT code, 20 runs (173 to 174 atoms): 139 to 1,800 s each on 4 vCPUs (AMD EPYC, Intel Xeon).", "r²SCAN relaxation and single point, in our DFT code, 5 runs (173 to 174 atoms): 204 to 494 s each on 8 vCPUs (AMD EPYC).", "single points in HSE06, DD-PBE0, HISS, with the search for lower states, in our DFT code, 2 runs (173 to 174 atoms): 40 s each on one H200.", "HSE06 relaxation and single point, in our DFT code, 2 runs (173 to 174 atoms): 30 to 32 s each on one H200.", "single points in HSE06, DD-PBE0, HISS, with the search for lower states, in our DFT code (173 atoms): 4,213 s on 16 vCPUs (AMD EPYC).", "HSE06 relaxation and single point, in our DFT code (173 atoms): 6,682 s on 16 vCPUs (Intel Xeon).", "single points in HSE06, DD-PBE0, HISS, with the search for lower states, in our DFT code (173 atoms): 45 s on one H100.", "HSE06 relaxation and single point, in our DFT code (173 atoms): 29 s on one H100.", "the molecule O₂ in each method, in our DFT code (2 atoms): 58 s on one H200.", "r²SCAN force constants by finite differences, in our DFT code (174 atoms): 349 s on 8 vCPUs (AMD EPYC).", "single points in r²SCAN, HSE06, DD-PBE0, HISS, with the search for lower states, in our DFT code (174 atoms): 136 s on one H200.", "single points in HSE06, with the search for lower states, in our DFT code (174 atoms): 39 s on one H200."]}